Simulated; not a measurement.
{"formula": "NaNS2O4F2", "space_group": "P2_1/c", "property": "effective masses", "method": {"name": "r²SCAN without spin–orbit coupling or phonons, as the bare bands' conductivity masses, averaged over each edge's carriers at 300 K", "program": "The DFT code and BoltzTraP2 26.3.1", "known_error": "We have no test on bands as narrow as its holes', whose masses depend strongly on the functional, and whose real carriers often hop as small polarons, while in our tests the electrons' masses of 12 semiconductors were 8% off HSE06's."}, "notes": ["A carrier's mass is the harmonic mean over directions.", "The distance to the next band is the least at one k-point, among the states within 0.1 eV of the edge.", "Values are capped at 50 mₑ. A heavier mass is only rough, and the interpolation's noise can make it far too light.", "The remaining notes are on the crystal's structure and ground state.", "The gap in r²SCAN is typically 20 to 30% too narrow, by our tests."], "structure": {"cell": {"a": 7.424, "b": 9.132, "c": 8.859, "beta": 106.33}, "sites": [["Na", "4e", 0.2552, 0.013, 0.4364], ["N", "4e", 0.3204, 0.6993, 0.1421], ["S", "4e", 0.122, 0.725, 0.6103], ["S", "4e", 0.4893, 0.2247, 0.7688], ["O", "4e", -0.0151, 0.6656, 0.0451], ["O", "4e", 0.0951, 0.6319, 0.7314], ["O", "4e", 0.3408, 0.1727, 0.2541], ["O", "4e", 0.4933, 0.14, 0.6329], ["F", "4e", 0.1177, 0.6188, 0.4696], ["F", "4e", 0.4605, 0.1062, 0.8891]], "relaxed_in": "r²SCAN", "starting_structure": "a measured one from the Crystallography Open Database"}, "values": {"electron_mass_mₑ": 0.65, "electron_masses_by_direction_mₑ": {"at 2° from the normal to the bc plane": 0.66, "across that direction": 0.64}, "electron_density_of_states_mass_mₑ": 0.64, "effective_density_of_conduction_states_at_300_K_per_cm3": 1.3e+19, "conduction_bottom_at": "Γ", "distance_to_the_next_conduction_band_eV": 0.68, "hole_mass_mₑ": 8.5, "hole_masses_by_direction_mₑ": {"along c": 3.6, "along b": 15, "normal to the bc plane": "over 50"}, "hole_density_of_states_mass_mₑ": 9.9, "effective_density_of_valence_states_at_300_K_per_cm3": 7.8e+20, "valence_top_at": "Γ", "distance_to_the_next_valence_band_eV": 0.0}, "ground_state": {"method": "r²SCAN", "program": "dft", "energy_above_hull_meV_per_atom": 109, "magnetic_order": "none"}, "notes_on_the_results": {"notes": ["Holes, whose edge lies at Γ: 3.56 mₑ along c, 15.1 along b and 150 normal to the bc plane, with a harmonic mean of 8.49. Their density-of-states mass, with all bands and valleys, is 9.91 mₑ. At the edge's own wavevector, the next band lies 0.07 eV lower. Among the states within 0.1 eV of the edge, that vertical distance falls to zero."]}, "run_times": {"this_property": ["r²SCAN single point with band energies, 5 runs (40 atoms, 20 k-points): from 17 s (bands at 32 k-points) to 1.7 min (bands at 320 k-points) on 16 vCPUs (AMD EPYC), summing to 4.1 min.", "BoltzTraP2, band interpolation and Boltzmann transport (40 atoms, 5 bands, 481 irreducible k-points): 4 s on 4 vCPUs (AMD EPYC).", "Together these used 66 vCPU-minutes."]}}